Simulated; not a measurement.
{"formula": "K2YSbTe4", "space_group": "P2/m", "property": "spin–orbit splittings at the band edges", "method": {"name": "r²SCAN with spin–orbit coupling", "program": "dft", "known_error": "In our tests on 11 semiconductors with no atom heavier than tellurium, r²SCAN's split-off energies were typically 5% under the measured ones (in Carrier and Wei, arXiv:cond-mat/0403409), while its gaps are usually too narrow, and its spin splittings have had only one test against measurement (Sakano et al., arXiv:1205.3005)."}, "notes": ["The bands, and so the gap, were made self-consistent with spin–orbit coupling, with no atom moved.", "The crystal has an inversion, which with time reversal keeps every level twofold, so no band's spins are split.", "Coordinates of k are in the reciprocal axes of the conventional cell.", "The remaining notes are on the crystal's structure and ground state.", "The gap in r²SCAN+rVV10 is typically 20 to 30% too narrow, by our tests.", "With spin–orbit coupling a gap in r²SCAN+rVV10 is usually too narrow, so it needn't be nearer the real one than the gap without."], "structure": {"cell": {"a": 7.782, "b": 4.455, "c": 8.49, "beta": 107.49}, "sites": [["K", "1a", 0, 0, 0], ["K", "1e", 0.5, 0.5, 0], ["Y", "1f", 0, 0.5, 0.5], ["Sb", "1g", 0.5, 0, 0.5], ["Te", "2m", 0.2378, 0, 0.71], ["Te", "2n", 0.2637, 0.5, 0.2905]], "relaxed_in": "r²SCAN+rVV10", "starting_structure": "a calculated one from the Alexandria database"}, "values": {"r²SCAN_gap_without_the_coupling_eV": 1.52, "r²SCAN_gap_with_the_coupling_eV": 1.39, "valence_top_at": "zone-boundary point k = (0.5, 0, 0)", "conduction_bottom_at": "zone-boundary point k = (0.5, 0, 0)", "valence_spin_splitting_meV": 0, "valence_spin_splitting_coefficient_α_eV_Å": 0, "conduction_spin_splitting_meV": 0, "conduction_spin_splitting_coefficient_α_eV_Å": 0}, "ground_state": {"method": "r²SCAN+rVV10", "program": "dft", "energy_above_hull_meV_per_atom": 3, "magnetic_order": "none"}, "notes_on_the_results": {"notes": ["Without the coupling, neither edge is a threefold level that lies clear of the other bands, so no split-off energy is given."]}, "run_times": {"this_property": ["r²SCAN single point, 2 runs (8 atoms): 10 s (32 k-points) and 21 s (140 k-points) on 4 vCPUs (Intel Xeon).", "r²SCAN single point with band energies (8 atoms, 32 k-points, bands at 97 k-points): 10 s on 16 vCPUs (Intel Xeon).", "r²SCAN single point with band energies (8 atoms, 32 k-points, bands at 27 k-points): 15 s on 4 vCPUs (Intel Xeon).", "r²SCAN+SOC single point with band energies (8 atoms, 32 k-points, with a search for the band edges over many further k-points): 16 s on 16 vCPUs (Intel Xeon).", "Together these used 10 vCPU-minutes."]}}